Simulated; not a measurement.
{"formula": "Ga2TeSe2", "space_group": "I4_1md", "property": "point defect", "of": {"defect": "Ga vacancy"}, "method": {"name": "HSE06 supercell at one k-point, with the atoms held where r²SCAN+rVV10 left them after a search in PBEsol, and corrected for its size", "program": "VASP 6.6.1, with our DFT code for the band gap and the permittivities, and pydefect 0.10.1 for the correction", "known_error": "This sort of defect wasn't checked systematically, but donors' levels deeper than 0.1 eV were 0.3 eV from measured ones on average, and anion vacancies' 0.5 eV."}, "notes": ["Charges from +1 to −3 were calculated, in a supercell of 50 atoms whose images lie 10.7 Å apart. There, at one mean-value k-point, away from Γ, VASP relaxed 34 defect structures with PBEsol, and then, with r²SCAN+rVV10, the best at each charge that the defect held. A relaxation stops, often at its first step in the second functional, once it is predicted to gain under 4 meV more in the first or 8 meV in the second, and that gain is counted. One that runs out of steps may have up to 50 meV left. The size correction (after Kumagai and Oba) uses a static permittivity of 7.8 to 9.5 by axis.", "At a charge of −1 or above, the vacancy's holes can bond the anions around it in many ways. So further starting structures brought those anions together, or moved one towards the empty site. The most promising new structures, if any, were also relaxed in r²SCAN+rVV10, and count where it finds them clearly lower. A still lower one isn't ruled out.", "Only the nearest neighbours are listed, so longer bonds may be left out.", "The remaining notes are on the crystal's structure and ground state.", "The gap in r²SCAN+rVV10 is typically 20 to 30% too narrow, by our tests.", "With spin–orbit coupling a gap in r²SCAN+rVV10 is usually too narrow, so it needn't be nearer the real one than the gap without."], "caution": "Some of these results are doubtful; see the notes after them.", "values": {"host_band_gap_eV": 2.52, "stable_charges": [1, -1, -2, -3], "further_charges_may_be_stable": true, "transition_levels": [{"charges": "+1/-1", "above_valence_band_eV": 0.78, "below_conduction_band_eV": 1.74}, {"charges": "-1/-2", "above_valence_band_eV": 2.06, "below_conduction_band_eV": 0.46}, {"charges": "-2/-3", "above_valence_band_eV": 2.06, "below_conduction_band_eV": 0.46}]}, "structure": {"cell": {"a": 7.279, "c": 10.672}, "sites": [["Ga", "8b", 0, 0.2252, 0], ["Te", "4a", 0, 0, 0.5994], ["Se", "8b", 0, 0.2497, 0.2256]], "relaxed_in": "r²SCAN+rVV10", "starting_structure": "a calculated one from the Materials Project"}, "ground_state": {"method": "r²SCAN+rVV10", "program": "our DFT code", "energy_above_hull_meV_per_atom": 0, "magnetic_order": "none"}, "notes_on_the_results": {"notes": ["VASP then ran HSE06 on five of the defect's structures and on the perfect cell, with the atoms held. Those are the states that were stable in r²SCAN or might become so, and the hybrid hasn't tested any other charge. The valence-band top is the perfect cell's highest level, moved by r²SCAN's step from its k-point to the true top, and the gap of 2.5 eV is HSE06's by our DFT code. These values leave out spin–orbit coupling, which narrows the ground state's gap by 0.17 eV.", "As the Fermi level rises through the gap, the defect's charge goes from +1 to −1, then −2, then −3. (+1/−1) lies 0.78 eV above the valence-band top and 1.74 eV below the conduction-band bottom. It takes more than one electron at once, but there the charge 0 lies 0.06 eV higher, so near that a negative U isn't shown. (−1/−2) lies 2.06 eV above the valence-band top and 0.46 eV below the conduction-band bottom. (−2/−3) lies 2.06 eV above the valence-band top and 0.46 eV below the conduction-band bottom.", "Counting from the valence-band top, the study from r²SCAN+rVV10's energies, in the same gap, has (+1/0) at 0.59 eV; (0/−1) at 0.67 eV; (−1/−2) at 1.79 eV; (−2/−3) at 1.95 eV.", "At a charge of −3, its 3 nearest Se (at first 2.41 to 2.46 Å away) move about 0.05 Å outwards, and its nearest Te (at first 2.57 Å away) moves about 0.05 Å outwards. At a charge of −2, with one unpaired electron and 93% of the atoms' spin on one Te and one Se, its 3 nearest Se (at first 2.41 to 2.46 Å away) move by up to 0.2 Å outwards and 0.4 Å inwards, and its nearest Te (at first 2.57 Å away) moves about 0.55 Å inwards. At a charge of −1, one Te atom nearby moves 1.0 Å towards the site, and then has 1 Ga at 2.60 Å and 1 Se at 2.61 Å. At a charge of +1, one Te atom nearby moves 1.0 Å towards the site, and then has 1 Ga at 2.58 Å and 1 Se at 2.62 Å, and 4 atoms have between them formed 1 Se–Se bond of 2.42 Å and 1 Se–Te bond of 2.62 Å.", "The charge −2 is stable by only 0.01 eV, which is within this method's error, so it may not be stable at all. HSE06 often makes so wide a gap too narrow, by a few tenths of an eV or, in the widest, by over 2 eV, so levels may lie further from one edge or both than is given, and one just inside the true gap may be missed."]}, "run_times": {"this_property": ["Our DFT code, r²SCAN single point, 2 runs (10 atoms): 11 s (75 k-points) and 16 s (5×5×5 k-mesh) on 4 vCPUs (Intel Xeon 6975P-C).", "Our DFT code, r²SCAN single point with band energies, 3 runs (10 atoms, 75 k-points): from 13 s (bands at 4 k-points) to 23 s (bands at 43 k-points) on 4 vCPUs, summing to 56 s.", "Our DFT code, HSE06 single point with band energies (10 atoms, 75 k-points, bands at 1 k-point): 83 s on 16 vCPUs (AMD EPYC).", "Our DFT code, r²SCAN DFPT Γ-point phonons, permittivity and Born charges with their ground state (10 atoms, 75 k-points, further k-points of its own for the field's response): 49 s on 16 vCPUs (AMD EPYC).", "pydefect, finite-size charge corrections, 38 runs: 2 to 3 s each on 4 vCPUs, summing to 85 s.", "Its runs, timed or not, include those on the perfect crystal, and the semilocal search for the defect's structures."]}}